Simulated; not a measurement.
{"formula": "Pd5Cu2Au4", "space_group": "C2/m", "property": "plasma frequency and Fermi velocity", "method": {"name": "r²SCAN", "program": "The DFT code and BoltzTraP2 26.3.1", "known_error": "In our tests on 28 metals, its plasma frequencies missed the measured ones by 13% in the median and were mostly too high, most of all in the magnets Fe and FeSn, at 1.7 and 2.6 times the measured."}, "notes": ["BoltzTraP2 interpolated the bands from 15940 irreducible k-points. The sums over the Fermi surface are at 300 K, without spin–orbit coupling. The plasma frequency is Drude's, unscreened. All electrons are taken to have one mean free path λ, which isn't calculated. Correlations that make electrons heavier are left out."], "structure": {"cell": {"a": 14.285, "b": 3.918, "c": 6.213, "beta": 104.49}, "sites": [["Pd", "2a", 0, 0, 0], ["Pd", "4i", 0.2724, 0, 0.371], ["Pd", "4i", 0.365, 0, 0.8092], ["Cu", "4i", 0.0925, 0, 0.4494], ["Au", "4i", 0.1813, 0, 0.9041], ["Au", "4i", 0.4562, 0, 0.2802]], "relaxed_in": "r²SCAN", "starting_structure": "a calculated one from the Alexandria database"}, "values": {"plasma_frequency_eV": 4.44, "rms_fermi_velocity_1e5_m_per_s": 4.87, "resistivity_times_mean_free_path_1e-16_ohm_m2": 14.6, "lowest_plasma_frequency_eV": 4.14, "highest_plasma_frequency_eV": 4.92, "resistivity_times_mean_free_path_along_best_axis_1e-16_ohm_m2": 12.0, "resistivity_times_mean_free_path_along_worst_axis_1e-16_ohm_m2": 19.0}, "ground_state": {"method": "r²SCAN", "program": "dft", "energy_above_hull_meV_per_atom": 33, "magnetic_order": "none"}, "notes_on_the_results": {"notes": ["The plasma frequency is 4.92 eV at 14° from the normal to the ab plane, 4.23 along b and 4.14 at 14° from a, with a root mean square of 4.44. On their own k-mesh, these sums have 0.49 states per eV and atom at the Fermi level.", "The resistivity times λ is 12.0 × 10⁻¹⁶ Ω m² at 25° from the normal to the ab plane, 14.4 along b and 19.0 at 4° from [10−1], with a harmonic mean of 14.6."]}, "run_times": {"this_property": ["r²SCAN single point with band energies, 41 runs (11 atoms, 280 k-points): from 14 s (bands at 320 k-points) to 55 s (bands at 853 k-points) on 16 vCPUs, summing to 21 min.", "BoltzTraP2, band interpolation and Boltzmann transport, 4 runs (11 atoms, 7 bands): from 8 s (128 irreducible k-points) to 45 s (2,740 irreducible k-points) on 4 vCPUs (Intel Xeon), summing to 78 s.", "BoltzTraP2, band interpolation and Boltzmann transport, 2 runs (11 atoms, 7 bands): 2.4 min (7,676 irreducible k-points) and 15 min (15,940 irreducible k-points) on 32 vCPUs (Intel Xeon).", "Together these used 15 vCPU-hours."]}}